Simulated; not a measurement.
{"title": "Hydrogen abstraction by a radical, on α-cristobalite SiO₂(101) with 4.9 single silanols per nm²: first AlEt₃ monomer binds at O–H and loses Et as C₂H₆; and in this step the radical NH₂ takes a hydrogen from the grafted group's Et", "sort": "hydrogen abstraction by a radical", "process": "Steps of this sort occur in a plasma's half-cycle of atomic layer deposition. These molecules and this surface are one of many combinations that were calculated for comparison, and need not be a working process.", "equation": "O–AlEt₂* + NH₂ → O–AlEt(CH₂CH₂)* + NH₃", "notation": "A star marks what is bound to the surface. The atoms before a grafted atom count the surface's hydrogens that its ligands have taken, and it may be bonded to more. Et is ethyl.", "surface": "α-cristobalite SiO₂(101) with 4.9 single silanols per nm², carrying the product of O–H* + AlEt₃ → O–AlEt₂* + C₂H₆. Its Al atom is bonded to one O and one OH of the face's own", "molecules": ["AlEt₃, triethylaluminium", "NH₂, amino radical"], "series": [{"series": "on several surfaces: first AlEt₃ monomer binds at X–H and loses Et as C₂H₆; and in this step the radical NH₂ takes a hydrogen from the grafted group's Et", "what_changes": "the surface", "here": "α-cristobalite SiO₂(101) with 4.9 single silanols per nm²"}, {"series": "on α-cristobalite SiO₂(101) with 4.9 single silanols per nm²: first MEt₃ binds at O–H and loses Et as C₂H₆; and in this step the radical NH₂ takes a hydrogen from the grafted group's Et", "what_changes": "the central atom M", "here": "Al"}, {"series": "on α-cristobalite SiO₂(101) with 4.9 single silanols per nm²: first AlL₃ binds at O–H and loses L as HL; and in this step the radical NH₂ takes a hydrogen from the grafted group's L", "what_changes": "the ligand L", "here": "Et"}, {"series": "on α-cristobalite SiO₂(101) with 4.9 single silanols per nm²: first AlEt₃ monomer binds at O–H and loses Et as C₂H₆; and in this step the radical R takes a hydrogen from the grafted group's Et", "what_changes": "the radical R", "here": "NH₂"}], "method": {"slab": "The slab was cut from the bulk crystal, with two sheets of tetrahedra. Its lowest layers are held at the bulk's places, and their cut bonds are capped with H. Its top was annealed with the learned potential PET-MAD-S 1.6, and r²SCAN+rVV10 then chose among several forms. The cell has r²SCAN+rVV10's own lattice constants. For this record DFT relaxed all but the 40 held atoms of the slab's 126 (AlSi₃₂C₄H₂₅O₆₄), in a periodic cell of 12.86 by 12.86 Å at 99° (1.63 nm²) that is 25 Å high. Any DFT that went into making the slab beforehand, as for its lattice constants, was done in our DFT code, another plane-wave PAW code.", "dft": "Plane-wave PAW DFT in VASP 6.6.1, with a cutoff of 500 eV, the Γ point alone, Gaussian smearing of 0.01 eV and a dipole correction. Each gas is one molecule in a box, at the same cutoff. The PAW datasets are VASP's Al, C_GW_new, H_GW, N_GW_new, O_GW_new and Si, whose projectors are applied in real space on slabs. Structures were converged on r²SCAN+rVV10's own forces, to 0.03 eV/Å unless a doubt says otherwise, by our optimiser, in which a learned potential only chooses the next point. Each energy is then a single point from a fresh start, with its total moment held at a whole number. Where a closed shell on a slab had orbitals that polarise easily, or a narrow gap, a start with opposed moments was tried too, and a triplet if that won, if the gap was narrow or, in r²SCAN+rVV10, if one atom had filled and empty levels close together. A molecule with a small gap was tried at other total moments. Other methods began from r²SCAN+rVV10's moments, and on a slab kept an open shell's total. The lowest state is given, and that search can miss a lower one. The values in HSE06-D3(BJ), rev-vdW-DF2 and RPBE are such single points on r²SCAN+rVV10's structures, and not those methods' own minima or saddles. RPBE has no dispersion term, so can put a state that dispersion binds, as it does a large adsorbed molecule, far too high. Short launches in RPBE start each run, seed its spins, and print the charges of r²SCAN+rVV10's orbitals, which they then hold still. Their energies and forces, of which VASP can warn, aren't used.", "search": "The radical was set down by rule at the 2 most open sites, and the path was sought in DFT from there, with no wider search. Each saddle has a negative curvature in DFT, and was followed down on both sides. Another path, or another reaction altogether, may exist.", "zero_point_terms": "They are harmonic, from the vibrations of 10 atoms at and around the reacting bonds, with all the others held. Each is for r²SCAN+rVV10's own states, and needn't suit a method whose value is between others. DFT's are from central differences of 0.03 Å, which soften the turning of an X–H, so that a free H₂'s or HF's reads up to about 200i cm⁻¹. "}, "known_errors": ["This sort of step hasn't been checked against measurements. Where 17 of our saddles' energies from the gas were set against experiments, mostly for small molecules on silicon and metals, r²SCAN+rVV10 was off by 0.38 eV on average (70% of their mean size), and too low in 16. On the same structures the error was 0.30 eV (55%) in rev-vdW-DF2, 0.28 eV (51%) in RPBE. These checks, and any counts of repeated searches, are from calculations in our DFT code, another code. On our DFT code's structures for 81 cases, VASP's barriers and energies differed from that code's by a mean 0.016 eV in r²SCAN+rVV10 (1.4% of their mean size), by 0.009 eV or less in HSE06-D3(BJ) and RPBE (under 1%), and by 0.031 eV in rev-vdW-DF2 (3%). In the 38 quickest of 64 cases that were repeated whole, r²SCAN+rVV10's values differed by a median 0.013 eV (1%). But three of those searches ended with another path or site, and had values up to fourfold, or 1.5 eV, apart.", "In our DFT code, a finer k-mesh moved barriers and reaction energies by under 0.01 eV on average (under 1%), and by 0.17 eV at most.", "Energies are electronic ones, extrapolated to no smearing, with no zero-point, thermal or entropy terms and no spin–orbit coupling. They hold for this slab and coverage, and the slab's size wasn't varied for this case."], "doubts": ["Some of these results are doubtful; see the notes after them."], "reacting_bonds": {"site_and_mechanism": "from a CH₃ bonded to one C", "bonds_to_form": ["N127–H122"], "bonds_to_break": ["C120–H122"]}, "outcome": "One saddle was found on the path. The path's largest rise is from the path's end to the products apart.", "values": [{"quantity": "barrier", "definition": "The energy of the saddle less that of the path's start.", "eV": {"r²SCAN+rVV10": 0.22, "HSE06-D3(BJ)": 0.33, "rev-vdW-DF2": 0.04, "RPBE": 0.16}, "agreement": "The slab's 3 methods with dispersion span 0.29 eV, or 132% of r²SCAN+rVV10's value.", "zero_point_term_to_add_eV": {"r²SCAN+rVV10": -0.04}}, {"quantity": "saddle's energy from the gas", "definition": "The energy of the saddle less that of the reactants apart. It's negative where the saddle lies below the gas's level.", "eV": {"r²SCAN+rVV10": -0.37, "HSE06-D3(BJ)": -0.25, "rev-vdW-DF2": -0.53, "RPBE": -0.16}, "agreement": "The slab's 3 methods with dispersion agree on the sign, and span 0.28 eV, or 76% of r²SCAN+rVV10's value. RPBE, without dispersion, has the same sign as r²SCAN+rVV10.", "zero_point_term_to_add_eV": {"r²SCAN+rVV10": 0.04}}, {"quantity": "reverse barrier", "definition": "The energy of the saddle less that of the path's end.", "eV": {"r²SCAN+rVV10": 0.94, "HSE06-D3(BJ)": 1.02, "rev-vdW-DF2": 0.84, "RPBE": 0.85}, "agreement": "The slab's 3 methods with dispersion span 0.18 eV, or 19% of r²SCAN+rVV10's value.", "zero_point_term_to_add_eV": {"r²SCAN+rVV10": -0.09}}, {"quantity": "largest rise", "definition": "Each method's own largest rise from one state to a later one, between the reactants and the products, among the states that it calculated. In r²SCAN+rVV10 it's from the path's end to the products apart.", "eV": {"r²SCAN+rVV10": 0.75, "HSE06-D3(BJ)": 0.74, "rev-vdW-DF2": 0.76, "RPBE": 0.46}, "agreement": "The slab's 3 methods with dispersion span 0.02 eV, or 3% of r²SCAN+rVV10's value.", "zero_point_term_to_add_eV": {"r²SCAN+rVV10": -0.1}}, {"quantity": "adsorption energy", "definition": "The energy of the path's start less that of the reactants apart. It's negative where the gas binds, before it reacts. That state is only where the aimed path led, and no other place was searched.", "eV": {"r²SCAN+rVV10": -0.59, "HSE06-D3(BJ)": -0.58, "rev-vdW-DF2": -0.57, "RPBE": -0.32}, "agreement": "The slab's 3 methods with dispersion agree on the sign, and span 0.02 eV, or 3% of r²SCAN+rVV10's value. RPBE, without dispersion, has the same sign as r²SCAN+rVV10.", "zero_point_term_to_add_eV": {"r²SCAN+rVV10": 0.08}}, {"quantity": "reaction energy", "definition": "The energy of the products apart less that of the reactants apart. It's negative where the step releases energy. The surface after was relaxed from this path's end, and may not be in its lowest form.", "eV": {"r²SCAN+rVV10": -0.56, "HSE06-D3(BJ)": -0.53, "rev-vdW-DF2": -0.6, "RPBE": -0.54}, "agreement": "The slab's 3 methods with dispersion agree on the sign, and span 0.07 eV, or 12% of r²SCAN+rVV10's value. RPBE, without dispersion, has the same sign as r²SCAN+rVV10.", "zero_point_term_to_add_eV": {"r²SCAN+rVV10": 0.03}}, {"quantity": "reaction energy before anything leaves", "definition": "The energy of the path's end less that of the reactants apart.", "eV": {"r²SCAN+rVV10": -1.31, "HSE06-D3(BJ)": -1.28, "rev-vdW-DF2": -1.37, "RPBE": -1.01}, "agreement": "The slab's 3 methods with dispersion agree on the sign, and span 0.09 eV, or 7% of r²SCAN+rVV10's value. RPBE, without dispersion, has the same sign as r²SCAN+rVV10.", "zero_point_term_to_add_eV": {"r²SCAN+rVV10": 0.13}}, {"quantity": "desorption energy of what leaves", "definition": "The energy of the products apart less that of the path's end. It includes the surface's relaxation afterwards, and no barrier to it was searched for.", "eV": {"r²SCAN+rVV10": 0.75, "HSE06-D3(BJ)": 0.74, "rev-vdW-DF2": 0.76, "RPBE": 0.46}, "agreement": "The slab's 3 methods with dispersion agree on the sign, and span 0.02 eV, or 3% of r²SCAN+rVV10's value. RPBE, without dispersion, has the same sign as r²SCAN+rVV10.", "zero_point_term_to_add_eV": {"r²SCAN+rVV10": -0.1}}], "rate_constants": {"about": "log₁₀ of rates in s⁻¹ over one saddle at one site, by harmonic transition-state theory. Each takes its method's energies, and r²SCAN+rVV10's quantum vibrations of the atoms that the zero-point terms cover, with those under 50 cm⁻¹ raised to that. The spread is that of the methods with dispersion. It isn't the whole error, since tunnelling, other paths, anharmonic motion and the other atoms' entropy are left out. None is given where a barrier is too low for the theory, or from a molecule that the method binds by under 3kT. They haven't been checked against measurements, and aren't rates of growth or etching.", "tables": [{"of": "From the gas over the saddle. It's for a free site and an ideal gas at 1 Torr, and holds while adsorbed molecules mostly desorb again. None is given where they would mostly fill the site.", "rates": [{"celsius": 100, "log10_per_second": {"r²SCAN+rVV10": null, "HSE06-D3(BJ)": 5.1, "rev-vdW-DF2": null, "RPBE": 3.8}}, {"celsius": 200, "log10_per_second": {"r²SCAN+rVV10": null, "HSE06-D3(BJ)": 4.5, "rev-vdW-DF2": null, "RPBE": 3.4}}, {"celsius": 300, "log10_per_second": {"r²SCAN+rVV10": 5.0, "HSE06-D3(BJ)": 4.0, "rev-vdW-DF2": null, "RPBE": 3.2}}, {"celsius": 400, "log10_per_second": {"r²SCAN+rVV10": 4.6, "HSE06-D3(BJ)": 3.8, "rev-vdW-DF2": null, "RPBE": 3.1}}]}, {"of": "From the path's start over the saddle. The molecule can desorb instead, so this doesn't rank gases by how readily they react. Another stretch of the step rises by more than this barrier, so the whole step can be slower.", "rates": [{"celsius": 100, "log10_per_second": {"r²SCAN+rVV10": 9.0, "HSE06-D3(BJ)": 7.5, "rev-vdW-DF2": null, "RPBE": 9.8}}, {"celsius": 200, "log10_per_second": {"r²SCAN+rVV10": 9.4, "HSE06-D3(BJ)": 8.3, "rev-vdW-DF2": null, "RPBE": 10.1}}, {"celsius": 300, "log10_per_second": {"r²SCAN+rVV10": 9.7, "HSE06-D3(BJ)": 8.7, "rev-vdW-DF2": null, "RPBE": 10.2}}, {"celsius": 400, "log10_per_second": {"r²SCAN+rVV10": 9.9, "HSE06-D3(BJ)": 9.1, "rev-vdW-DF2": null, "RPBE": 10.4}}]}, {"of": "Backwards from the path's end over the saddle. The molecule can desorb instead, so this doesn't rank gases by how readily they react.", "rates": [{"celsius": 100, "log10_per_second": {"r²SCAN+rVV10": 0.6, "HSE06-D3(BJ)": -0.5, "rev-vdW-DF2": 2.0, "RPBE": 1.8}, "spread_in_decades": 2.5}, {"celsius": 200, "log10_per_second": {"r²SCAN+rVV10": 2.9, "HSE06-D3(BJ)": 2.1, "rev-vdW-DF2": 4.0, "RPBE": 3.9}, "spread_in_decades": 1.9}, {"celsius": 300, "log10_per_second": {"r²SCAN+rVV10": 4.5, "HSE06-D3(BJ)": 3.8, "rev-vdW-DF2": 5.4, "RPBE": 5.3}, "spread_in_decades": 1.6}, {"celsius": 400, "log10_per_second": {"r²SCAN+rVV10": 5.6, "HSE06-D3(BJ)": 4.9, "rev-vdW-DF2": 6.3, "RPBE": 6.2}, "spread_in_decades": 1.4}]}]}, "notes": ["A separate search over sites and conformers found no product of this equation alone that lies more than 0.05 eV below this path's.", "HSE06-D3(BJ)'s exact exchange is on VASP's coarser grid (PRECFOCK = Fast). "], "states": {"about": "All of these are r²SCAN+rVV10's, unless a key names another method. An atom's number is its place in the cell, and a bonded neighbour is any atom within about 1.3 times the sum of the covalent radii, which at a saddle can be a mere contact. Energies count from the surface before the step, with any arriving gas far away. An imaginary wavenumber is from DFT's curvature along a direction that the optimiser's model gave, so its size is roughly a lower limit. Stiff vibrations are the harmonic ones above 1300 cm⁻¹, of the atoms around the reacting bonds alone. An atom's moment is that within its Voronoi cell. A slab's gap and edges are those of the whole thin slab at its k-points, surface states and underside included, so they aren't the material's own. Where a molecule has no bound empty level, its LUMO is a state of its box. The dipole is the whole cell's, and is positive where its positive end is on top. Bader's charges are from VASP's smooth valence density, in basins that critic2 found, and in tests lay up to 0.23 e from those of our DFT code (about 6% of Si's, and 10% of H's). ", "in_order": [{"state": "the surface before the step", "is": "a minimum", "lengths_Å": {"C120–H122": 1.1}, "bonded_neighbours_Å": {"C120": "H124 1.09, H123 1.10, H122 1.10, C121 1.54", "H122": "C120 1.10"}, "bader_charges_e": {"C120": 0.06, "H122": -0.02}, "gap_eV": {"r²SCAN+rVV10": 4.27, "HSE06-D3(BJ)": 5.11}, "band_edges_from_the_vacuum_eV": {"r²SCAN+rVV10": {"highest_filled": -5.91, "lowest_empty": -1.64}, "HSE06-D3(BJ)": {"highest_filled": -6.53, "lowest_empty": -1.42}}, "dipole_e_Å": -0.14}, {"state": "the arriving gas", "is": "a molecule of NH₂", "stiff_vibrations_per_cm": [1527, 3339, 3430], "bonded_neighbours_Å": {"N127": "H128 1.03, H129 1.03"}, "bader_charges_e": {"N127": -0.76}, "moments_muB": {"molecule": 1.0, "N127": 0.86}, "homo_lumo_gap_eV": {"r²SCAN+rVV10": 3.94, "HSE06-D3(BJ)": 5.16}}, {"state": "the path's start", "is": "a minimum", "energy_eV": -0.59, "lengths_Å": {"N127–H122": 3.26, "C120–H122": 1.1}, "bonded_neighbours_Å": {"C120": "H124 1.09, H123 1.09, H122 1.10, C121 1.54", "H122": "C120 1.10", "N127": "H128 1.03, H129 1.03"}, "bader_charges_e": {"C120": 0.13, "H122": -0.06, "N127": -0.86, "sum over the atoms from the gas": 0.04}, "moments_muB": {"cell": 1.0, "N127": 0.86}, "gap_eV": {"r²SCAN+rVV10": 1.52, "HSE06-D3(BJ)": 2.6}, "dipole_e_Å": 0.03}, {"state": "the saddle", "is": "a saddle", "energy_eV": -0.37, "lengths_Å": {"N127–H122": 1.54, "C120–H122": 1.2}, "angles_deg": {"C120–H122–N127": 160}, "imaginary_wavenumber_per_cm": 381, "bonded_neighbours_Å": {"C120": "H124 1.09, H123 1.09, H122 1.20, C121 1.50", "H122": "C120 1.20", "N127": "H129 1.02, H128 1.02"}, "bader_charges_e": {"C120": -0.01, "H122": 0.16, "N127": -1.02}, "moments_muB": {"cell": 1.0, "N127": 0.51, "C120": 0.17}, "gap_eV": {"r²SCAN+rVV10": 1.76, "HSE06-D3(BJ)": 2.65}, "dipole_e_Å": 0.2}, {"state": "the path's end", "is": "a minimum", "energy_eV": -1.31, "lengths_Å": {"N127–H122": 1.02, "C120–H122": 2.7}, "bonded_neighbours_Å": {"C120": "H124 1.08, H123 1.09, C121 1.47", "H122": "N127 1.02", "N127": "H129 1.01, H128 1.02, H122 1.02"}, "bader_charges_e": {"C120": -0.09, "H122": 0.47, "N127": -1.3}, "moments_muB": {"cell": 1.0, "C120": 0.63}, "gap_eV": {"r²SCAN+rVV10": 2.44, "HSE06-D3(BJ)": 3.07}, "dipole_e_Å": 0.15}, {"state": "the surface after the step", "is": "a minimum", "stiff_vibrations_per_cm": [1412, 1449, 2961, 3031, 3133, 3233], "bonded_neighbours_Å": {"C120": "H124 1.08, H123 1.08, C121 1.47"}, "bader_charges_e": {"C120": -0.08}, "moments_muB": {"cell": 1.0, "C120": 0.65}, "gap_eV": {"r²SCAN+rVV10": 2.16, "HSE06-D3(BJ)": 2.85}, "band_edges_from_the_vacuum_eV": {"r²SCAN+rVV10": {"highest_filled": -3.8, "lowest_empty": -1.64}, "HSE06-D3(BJ)": {"highest_filled": -4.29, "lowest_empty": -1.44}}, "dipole_e_Å": -0.14}, {"state": "the leaving gas", "is": "a molecule of NH₃", "lengths_Å": {"N127–H122": 1.01}, "stiff_vibrations_per_cm": [1662, 1665, 3450, 3572, 3574], "bonded_neighbours_Å": {"H122": "N127 1.01", "N127": "H129 1.01, H128 1.01, H122 1.01"}, "bader_charges_e": {"H122": 0.41, "N127": -1.24}, "homo_lumo_gap_eV": {"r²SCAN+rVV10": 6.21, "HSE06-D3(BJ)": 6.75}}]}, "structures": {"about": "Positions in Å of the reacting groups and the atoms that hold them, with the vacuum along +z. The slab is periodic in its plane, so two bonded atoms may be printed a cell apart. The minima and saddles are r²SCAN+rVV10's.", "the path's start": "C120 2.34 8.59 15.77; C121 3.02 9.89 16.22; H122 2.36 7.83 16.56; H123 1.29 8.75 15.50; H124 2.84 8.16 14.89; N127 1.66 4.85 15.43; H128 2.25 5.65 15.67; H129 2.27 4.03 15.40", "the saddle": "C120 2.14 8.55 15.27; C121 2.82 9.63 16.07; H122 1.87 7.52 15.82; H123 1.16 8.83 14.89; H124 2.76 8.19 14.45; N127 1.43 6.06 16.02; H128 2.34 5.65 15.79; H129 1.40 6.08 17.04", "the path's end": "C120 2.38 8.56 15.42; C121 2.98 9.71 16.10; H122 1.94 5.91 15.68; H123 1.31 8.47 15.32; H124 2.99 7.94 14.77; N127 1.47 5.00 15.69; H128 2.11 4.31 15.30; H129 1.33 4.75 16.66"}, "notes_on_the_results": {"doubts": ["The radical takes a hydrogen bond from a surface OH at the path's start and at its top saddle. "]}, "run_times": ["search for the lowest product with the learned potential PET-MAD and D3(BJ), 2 runs (129 to 134 atoms): 411 to 576 s each on 16 vCPUs (AMD EPYC).", "first guesses at the step's saddles with the learned potential PET-MAD and D3(BJ) (134 atoms): 420 s on 16 vCPUs (AMD EPYC).", "relaxations with a learned potential, and not DFT (126 atoms): 60 s on one shared H100.", "checks of the proposed structures with the learned potential PET-MAD and D3(BJ) (134 atoms): 118 s on 8 vCPUs (Intel Xeon).", "r²SCAN+rVV10 relaxation in VASP, with the learned potential PET-MAD choosing the steps (112 atoms): 765 s on 16 vCPUs (AMD EPYC).", "r²SCAN+rVV10 single point in VASP, after a rough start in RPBE, 14 runs (112 to 129 atoms): 261 to 1,195 s each on 32 vCPUs (AMD EPYC).", "r²SCAN+rVV10 relaxation of a molecule in VASP, with the learned potential PET-MAD choosing the steps, 4 runs (3 to 22 atoms): 140 to 2,821 s each on 8 vCPUs (AMD EPYC, Intel Xeon).", "r²SCAN+rVV10 single point of a molecule in VASP, after a rough start in RPBE, 3 runs (3 to 22 atoms): 103 to 290 s each on 8 vCPUs (AMD EPYC, Intel Xeon).", "r²SCAN+rVV10 relaxation in VASP, with the learned potential PET-MAD choosing the steps, 10 runs (125 to 126 atoms): 343 to 5,342 s each on 32 vCPUs (AMD EPYC).", "r²SCAN+rVV10 search for saddles and their ends in VASP, with the learned potential PET-MAD choosing the steps (129 atoms): 10,995 s on 32 vCPUs (AMD EPYC).", "rev-vdW-DF2 single point of a molecule in VASP, after a rough start in RPBE, 2 runs (3 to 4 atoms): 54 to 164 s each on 8 vCPUs (AMD EPYC, Intel Xeon).", "RPBE single point of a molecule in VASP, after a rough start in RPBE, 2 runs (3 to 4 atoms): 18 to 84 s each on 8 vCPUs (AMD EPYC).", "HSE06-D3(BJ) single point of a molecule in VASP, after a rough start in RPBE, 2 runs (3 to 4 atoms): 27 to 76 s each on 8 vCPUs (AMD EPYC).", "rev-vdW-DF2 single point in VASP, after a rough start in RPBE, 5 runs (125 to 129 atoms): 211 to 459 s each on 16 vCPUs (AMD EPYC).", "RPBE single point in VASP, after a rough start in RPBE, 5 runs (125 to 129 atoms): 340 to 667 s each on 16 vCPUs (AMD EPYC, Intel Xeon).", "HSE06-D3(BJ) single point in VASP, after a rough start in RPBE, 5 runs (125 to 129 atoms): 620 to 1,381 s each on 32 vCPUs (AMD EPYC).", "r²SCAN+rVV10 force constants by finite differences in VASP, 5 runs (125 to 129 atoms): 4,583 to 9,778 s each on 32 vCPUs (AMD EPYC, Intel Xeon).", "r²SCAN+rVV10 force constants by finite differences in VASP, 2 runs (3 to 4 atoms): 467 to 2,277 s each on 8 vCPUs (AMD EPYC)."]}